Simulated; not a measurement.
{"formula": "CuGa2AsS2", "space_group": "I-4m2", "property": "point defect", "of": {"defect": "Ga on Cu's site"}, "method": {"name": "r²SCAN supercell at one k-point, searched from several starting structures in PBEsol, corrected for its size, and set against HSE06's band edges", "program": "VASP 6.6.1, with our DFT code for the band edges and the permittivity, and pydefect 0.10.1 for the correction"}, "notes": ["Charges from +2 to −2 were calculated, in a supercell of 54 atoms whose images lie 11.5 Å apart. There, at one mean-value k-point, away from Γ, VASP relaxed 20 defect structures with PBEsol, and then, with r²SCAN, the best at each charge that the defect held. A relaxation stops, often at its first step in the second functional, once it is predicted to gain under 4 meV more in the first or 8 meV in the second, and that gain is counted. One that runs out of steps may have up to 50 meV left. The size correction (after Kumagai and Oba) uses a static permittivity of 9.9 to 11.4 by axis, from our DFT code's perturbation theory with r²SCAN. That functional gives this crystal a direct gap of only 0.40 eV, so the permittivity is a rough one, from a coarse k-mesh that avoids the points of high symmetry.", "Only the nearest neighbours are listed, so longer bonds may be left out.", "The remaining notes are on the crystal's structure and ground state.", "r²SCAN puts Cu's and Ag's filled d levels too high, so such a compound's gap is typically 0.6 to 1.1 eV too narrow, and can close."], "caution": "Some of these results are doubtful; see the notes after them.", "structure": {"cell": {"a": 3.841, "c": 16.24}, "sites": [["Cu", "2a", 0, 0, 0], ["Ga", "4e", 0, 0, 0.3393], ["As", "2c", 0, 0.5, 0.25], ["S", "4f", 0, 0.5, 0.5782]], "relaxed_in": "r²SCAN", "starting_structure": "a calculated one, made by putting other elements into a structure from the Materials Project or the Crystallography Open Database and relaxing it with the learned potential PET-OMat"}, "values": {"host_band_gap_eV": 1.16, "stable_charges": [2, 1, 0], "transition_levels": [{"charges": "+2/+1", "above_valence_band_eV": 1.1, "below_conduction_band_eV": 0.06, "kind": "shallow donor"}, {"charges": "+1/0", "above_valence_band_eV": 1.15, "below_conduction_band_eV": 0.02, "kind": "shallow donor"}], "formation_energy_with_fermi_level_at_valence_band_top_eV": {"+2": -0.48, "+1": 0.61, "0": 1.76}, "formation_energy_with_fermi_level_in_mid_gap_eV": 0.68, "growth_for_these_energies": {"favours_the_defect": "most", "chemical_potentials_from_elements_at_0_K_eV": {"Ga": -0.3, "Cu": -0.04}, "in_equilibrium_with": ["the phases into which the crystal would decompose, in its place", "solid CuGaS₂ from the Materials Project", "solid GaS from the Materials Project"]}, "opposite_growth": {"chemical_potentials_from_elements_at_0_K_eV": {"Ga": -0.91, "Cu": 0.0}, "in_equilibrium_with": ["the phases into which the crystal would decompose, in its place", "elemental As", "elemental Cu", "solid GaAs from the Materials Project"], "adds_to_formation_energy_eV": 0.65}}, "ground_state": {"method": "r²SCAN", "program": "our DFT code", "energy_above_hull_meV_per_atom": 39, "magnetic_order": "none"}, "notes_on_the_results": {"notes": ["Aligned by the mean electrostatic potential, HSE06's valence-band top lies 0.57 eV below r²SCAN's, and its conduction-band bottom 0.19 eV above r²SCAN's, whose gap is 0.40 eV with the supercell's settings. Unless it is said below, a deep level stays put while those edges move, so its depth changes by that edge's shift.", "The level (+2/+1) is shallow: no deeper state of its electron was found by a search that began in PBEsol, and a hydrogen-like model with a calculated band mass of 0.14 free-electron masses binds it by roughly 0.065 eV. The level (+1/0) is shallow: no deeper state of its electron was found by a search that began in PBEsol, and a hydrogen-like model with a calculated band mass of 0.14 free-electron masses binds it by roughly 0.016 eV.", "At a charge of +2, it has 4 S at 2.31 Å, where Cu had 4 S at 2.30 Å.", "At a charge of 0 it or the atoms near it can rearrange, but the best such structure that was found misses being stable by 0.05 eV where it comes nearest: it has 3 S at 2.41 Å, 2 Ga at 2.69 to 2.75 Å and 1 Cu at 2.92 Å, where Cu had 4 S at 2.30 Å (of which 1 S is now 3.66 Å away), and lies 1.4 Å off the site.", "These energies put the crystal 39 meV per atom above its competing phases of other formulas, so it is taken as level with them, which narrows the chemical potentials' range or fixes them.", "With the Fermi level at the valence-band top, the formation energy is 3.60 eV at a charge of −1 and 5.67 eV at −2. By these runs those charges are never stable, and in a larger cell the defect may not keep them.", "With the Fermi level less than 0.24 eV above the valence-band top its energy is below zero, so it would form until it had pushed the Fermi level back."], "on_the_method": {"known_error": "This sort of defect wasn't checked systematically, but donors' levels deeper than 0.1 eV were 0.4 eV from measured ones on average, and anion vacancies' 0.6 eV; formation energies were 0.5 eV off for Schottky and Frenkel pairs, nearly all in halides, and a like calculation of neutral oxygen vacancies was 0.8 eV off."}}, "run_times": {"this_property": ["Our DFT code, r²SCAN single point (6 atoms, 72 k-points): 6 s on 4 vCPUs (AMD EPYC).", "Our DFT code, HSE06 single point (6 atoms, 147 k-points): 26 s on 16 vCPUs (AMD EPYC).", "Our DFT code, r²SCAN single point with band energies (6 atoms, 144 k-points, bands at 4 k-points): 7 s on 4 vCPUs (AMD EPYC).", "Our DFT code, r²SCAN DFPT permittivity and Born charges with their ground state (6 atoms, 64 k-points): 2.8 min on 4 vCPUs (AMD EPYC).", "Our DFT code, r²SCAN DFPT Γ-point phonons with their ground state (6 atoms, 64 k-points): 12 min on 4 vCPUs (AMD EPYC).", "pydefect, finite-size charge corrections, 22 runs: 2 to 3 s each on 4 vCPUs (AMD EPYC), summing to 49 s.", "Its runs, timed or not, include those on the perfect crystal, and any on an element, but not those behind its hull of competing phases."]}}